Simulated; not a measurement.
{"formula": "Ca2LaPd9", "space_group": "R-3m", "property": "relaxed structure and formation energy", "method": {"name": "r²SCAN", "program": "dft", "known_error": "On alloys and other crystals with few anions or none in our tests, it missed measured formation enthalpies by 0.05 eV per atom and volumes by 1.5% on average. Its competing phases and elements may have used any of our builds. Put on one zero, their energies agreed within 0.13 meV per atom in nine of ten, but about one magnetic run in fifty ended in another state."}, "notes": ["A learned potential took the relaxation's first steps, and DFT finished it. No distortion of lower symmetry was looked for, except any that an order of spins or orbitals brings, so the crystal may be unstable against one.", "The hull is built from a list of measured and predicted phases of these elements, in the same method. Most of those were relaxed by a learned potential and then loosely by DFT, which in a few left the potential's cell as it was.", "In our tests the cohesive energies of 22 transition metals missed by 0.4 eV per atom on average, and a compound carries its elements' errors in proportion.", "The states at the Fermi level are averaged over about 0.1 eV.", "A label such as Pd1 counts that element's sites, in the structure's order.", "The formation energy is relative to fcc Ca, double hcp La and fcc Pd (ferromagnetic in r²SCAN, unlike the real metal; the moments lower that metal by about 10 meV per Pd atom).", "Our list of phases has no other structure of this formula, so none was compared."], "structure": {"cell": {"a": 5.361, "c": 26.826}, "sites": [["Ca", "6c", 0, 0, 0.1415], ["La", "3a", 0, 0, 0], ["Pd", "3b", 0, 0, 0.5], ["Pd", "6c", 0, 0, 0.3329], ["Pd", "18h", 0.1658, 0.8342, 0.2486]], "relaxed_in": "r²SCAN", "before_relaxation": {"source": "a calculated one from the Alexandria database", "space_group": "R-3m", "cell": {"a": 5.412, "c": 26.99}, "sites": [["Ca", "6c", 0, 0, 0.1413], ["La", "3a", 0, 0, 0], ["Pd", "3b", 0, 0, 0.5], ["Pd", "6c", 0, 0, 0.3329], ["Pd", "18h", 0.1657, 0.8343, 0.2486]]}}, "values": {"formation_energy_eV_per_atom": -0.67, "energy_above_hull_meV_per_atom": 0, "cohesive_energy_eV_per_atom": 4.42, "band_gap_eV": 0.0, "states_at_fermi_level_per_eV_per_atom": 0.59, "unenhanced_sommerfeld_coefficient_mJ_per_K2_per_mol_of_atoms": 1.38, "density_g_per_cm3": 8.78, "volume_Å3_per_atom": 18.55, "magnetic_order": "none", "dimensions_of_bonding": 3, "is_polar": false, "nearest_neighbours_Å": {"Pd–Pd": 2.67, "Ca–Pd": 3.08, "La–Pd": 3.1}, "neighbours": {"Ca": "12 Pd (6 at 3.08, 3 at 3.17 and 3 at 3.26 Å), 3 Ca at 3.38 Å and 1 La at 3.80 Å", "La": "18 Pd (6 at 3.10 and 12 at 3.51 Å) and 2 Ca at 3.80 Å", "Pd1": "6 Pd at 2.69 Å and 6 Ca at 3.17 Å [icosahedron]", "Pd2": "9 Pd (3 at 2.73, 3 at 2.76 and 3 at 3.10 Å) and 3 La at 3.10 Å", "Pd3": "7 Pd at 2.67 to 2.76 Å, 3 Ca (2 at 3.08 and 1 at 3.26 Å) and 2 La at 3.51 Å [icosahedron]"}, "lowest_mixture_of_other_formulas": [{"formula": "CaPd2", "space_group": "Fd-3m", "share_of_atoms": 0.5, "formation_energy_eV_per_atom": -0.716, "structure_is_from": "the Materials Project"}, {"formula": "LaPd5", "space_group": "P6/mmm", "share_of_atoms": 0.5, "formation_energy_eV_per_atom": -0.594, "structure_is_from": "the Materials Project"}], "energy_above_that_mixture_meV_per_atom": -15}, "notes_on_the_results": {"notes": ["The relaxed crystal is itself among the listed phases, one from Alexandria.", "No lower state came from starting with parallel spins."]}, "run_times": {"relaxation_and_ground_state": ["The learned potential PET-MAD, first guess at the structure, which DFT may not use (12 atoms): 13 s on 4 vCPUs (AMD EPYC).", "r²SCAN single point, 5 runs (12 atoms): from 14 s (196 k-points, light settings) to 24 s (500 k-points) on 4 vCPUs (AMD EPYC), summing to 92 s.", "r²SCAN relaxation (12 atoms, 196 k-points, 5 steps): 9 s on 16 vCPUs (AMD EPYC).", "r²SCAN single point with band energies (12 atoms, 242 k-points, bands at 98 k-points): 13 s on 16 vCPUs (AMD EPYC).", "Together these used 13 vCPU-minutes."]}}